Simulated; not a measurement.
{"formula": "Bi2Sn2Te5", "space_group": "P-3m1", "property": "relaxed structure and formation energy", "method": {"name": "r²SCAN+rVV10", "program": "dft", "known_error": "On layered crystals in our tests, it missed measured formation enthalpies by 0.08 eV per atom and volumes by 1.9% on average. Its competing phases and elements may have used one too. Put on one zero, their energies agreed within 0.13 meV per atom in nine of ten, but about one magnetic run in fifty ended in another state."}, "notes": ["A learned potential took the relaxation's first steps, and DFT finished it. No distortion of lower symmetry was looked for, except any that an order of spins or orbitals brings, so the crystal may be unstable against one.", "The hull is built from a list of measured and predicted phases of these elements, in the same method. Most of those were relaxed by a learned potential and then loosely by DFT, which in a few left the potential's cell as it was.", "Without spin–orbit coupling, which lowers free atoms of Tl, Pb, Bi and Po, the cohesive energy is too high.", "A label such as Te1 counts that element's sites, in the structure's order.", "The formation energy is relative to rhombohedral Bi, grey Sn and trigonal Te."], "caution": "Some of these results are doubtful; see the notes after them.", "structure": {"cell": {"a": 4.399, "c": 18.204}, "sites": [["Bi", "2d", "1/3", "2/3", 0.1115], ["Sn", "2c", 0, 0, 0.334], ["Te", "1a", 0, 0, 0], ["Te", "2d", "1/3", "2/3", 0.4183], ["Te", "2d", "1/3", "2/3", 0.7936]], "relaxed_in": "r²SCAN+rVV10", "before_relaxation": {"source": "a calculated one from the Alexandria database", "space_group": "P-3m1", "cell": {"a": 4.453, "c": 18.428}, "sites": [["Bi", "2d", "1/3", "2/3", 0.1106], ["Sn", "2c", 0, 0, 0.3341], ["Te", "1a", 0, 0, 0], ["Te", "2d", "1/3", "2/3", 0.4184], ["Te", "2d", "1/3", "2/3", 0.7954]]}}, "values": {"formation_energy_eV_per_atom": -0.253, "energy_above_hull_meV_per_atom": 27, "cohesive_energy_eV_per_atom": 2.98, "band_gap_eV": 0.0, "states_at_fermi_level_per_eV_per_atom": 0.04, "unenhanced_sommerfeld_coefficient_mJ_per_K2_per_mol_of_atoms": 0.1, "density_g_per_cm3": 7.04, "volume_Å3_per_atom": 33.89, "magnetic_order": "none", "formation_energy_with_spin_orbit_eV_per_atom": -0.223, "band_gap_with_spin_orbit_eV": 0.0, "states_at_fermi_level_with_spin_orbit_per_eV_per_atom": 0.04, "dimensions_of_bonding": 2, "is_polar": false, "nearest_neighbours_Å": {"Sn–Te": 2.97, "Bi–Te": 3.07}, "neighbours": {"Bi": "6 Te (3 at 3.07 and 3 at 3.25 Å) [BiTe₆ octahedron, angles 85 to 92°]", "Sn": "6 Te (3 at 2.97 and 3 at 3.44 Å)", "Te1": "6 Bi at 3.25 Å", "Te2": "3 Sn at 2.97 Å", "Te3": "3 Bi at 3.07 Å and 3 Sn at 3.44 Å"}, "lowest_mixture_of_other_formulas": [{"formula": "Bi2SnTe4", "space_group": "R-3m", "share_of_atoms": 0.778, "formation_energy_eV_per_atom": -0.279, "structure_is_from": "the Materials Project"}, {"formula": "SnTe", "space_group": "Fm-3m", "share_of_atoms": 0.222, "formation_energy_eV_per_atom": -0.283, "structure_is_from": "the Materials Project"}], "energy_above_that_mixture_meV_per_atom": 27}, "notes_on_the_results": {"notes": ["The values with spin–orbit coupling rest on a further run, with no atom moved. All the others leave it out. In our tests on four compounds of Pb, formation energies lay 0.12 eV per atom below measured enthalpies on average without the coupling, and 0.03 below with it. The coupling's change in the states at the Fermi level is only rough, above all near a band's edge, since its tetrahedra aren't corrected for the bands' curvature. The states vary steeply with energy near the Fermi level, so their average can be far from the density at that level itself.", "The states at the Fermi level are averaged over about 0.1 eV. Its bands overlap so little that this average may be what gives it most of them, so they and the Sommerfeld coefficient are only rough.", "Through its 6 Te, Bi shares edges with 9 Bi and 3 Sn, and corners with 3 Bi (Bi–Te–Bi 180°) and 3 Sn. Through its 6 Te, Sn shares edges with 3 Bi and 6 Sn, and corners with 3 Bi.", "The strongest bonds, judged by their lengths, form layers, and the shortest contact between those is Te–Te at 3.91 Å.", "Another structure of this formula, one from OQMD in space group P-3m1 too but with its atoms arranged differently, lies 24 meV per atom below the crystal. That structure has a formation energy of −0.277 eV per atom and 33.7 Å³ per atom, and is listed with 9 atoms in its primitive cell. On its own mesh of k-points, that structure's gap is 0.6 eV in r²SCAN+rVV10 (a full calculation, which looks between those k-points, may find it up to 1 eV narrower, or closed).", "No moments survive from a start with parallel spins.", "It has no gap, as the valence and conduction bands overlap, by at least 0.13 eV.", "With spin–orbit coupling any gap is at most 0.02 eV.", "Its bands, in r²SCAN+rVV10, touch or overlap only slightly, and that functional can close a real gap."]}, "run_times": {"relaxation_and_ground_state": ["The learned potential PET-MAD, first guess at the structure, which DFT may not use (9 atoms): 12 s on 4 vCPUs (AMD EPYC).", "r²SCAN+rVV10 single point, 3 runs (9 atoms): from 8 s (72 k-points, light settings) to 12 s (72 k-points, spin-polarised, light settings) on 4 vCPUs (AMD EPYC), summing to 29 s.", "r²SCAN+rVV10 relaxation, 2 runs (9 atoms): 9 s (162 k-points, 6 steps) and 11 s (98 k-points, 9 steps) on 16 vCPUs (AMD EPYC).", "r²SCAN+rVV10 single point with band energies, 3 runs (9 atoms, 98 k-points): from 8 s (bands at 72 k-points) to 12 s (bands at 312 k-points) on 16 vCPUs (AMD EPYC), summing to 28 s.", "r²SCAN+rVV10 single point with band energies, 2 runs (9 atoms, 98 k-points): 13 s (bands at 34 k-points) and 14 s (bands at 23 k-points) on 4 vCPUs (AMD EPYC).", "r²SCAN+rVV10 single point with density of states (9 atoms, 98 k-points, 784-point k-mesh for the density of states): 17 s on 16 vCPUs (AMD EPYC).", "r²SCAN+rVV10+SOC single point with density of states (9 atoms, 98 k-points, 784-point k-mesh for the density of states): 2.2 min on 16 vCPUs (AMD EPYC).", "r²SCAN+rVV10+SOC single point with band energies, 2 runs (9 atoms, 98 k-points): 13 s (bands at 10 k-points) and 35 s (with a search for the band edges over many further k-points) on 16 vCPUs (AMD EPYC).", "Together these used 69 vCPU-minutes."]}}